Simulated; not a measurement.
{"formula": "GaSbO4", "space_group": "Cmmm", "property": "Seebeck coefficient against doping and temperature", "of": {"carriers": "electrons"}, "method": {"name": "Boltzmann equation at a constant relaxation time, on HSE06's bands with spin–orbit coupling, as our own script fitted them to its levels and r²SCAN's", "program": "The DFT code and BoltzTraP2 26.3.1", "known_error": "In our only tests with gaps over 1 eV in r²SCAN, on three oxides and TiCoSb, whose gaps reach 2.2 eV, it fell short of all 14 measured coefficients, typically by a third."}, "notes": ["BoltzTraP2 interpolated the bands from 165 k-points that symmetry leaves distinct, and misses further points near the edges by about 1 meV.", "Each mass is that of one parabolic band with as many electrons and the same conductivity or Seebeck coefficient.", "The values without an axis are for grains of all orientations side by side.", "While one sign of carrier conducts, the coefficient depends on how the relaxation time changes with energy, and not on its length. The second set of values has scattering in proportion to the density of states, which in doped crystals missed measurements by more, nearly always falling short, and sometimes had the wrong sign.", "The highest power factor is sought among the dopings of 10¹⁷ to 10²¹ per cm³ that give the coefficient the carriers' own sign, and leave the Fermi level within 0.5 eV of the gap.", "Doping only moves the Fermi level in the static crystal's bands, which is crude at 10²¹ per cm³. Phonon drag and polarons are left out, and whether the crystal can be so doped or so heated isn't calculated.", "The remaining notes are on the crystal's structure and ground state.", "The gap in r²SCAN is typically 20 to 30% too narrow, by our tests."], "caution": "Some of these results are doubtful; see the notes after them.", "structure": {"cell": {"a": 6.38, "b": 6.614, "c": 3.063}, "sites": [["Ga", "2a", 0, 0, 0], ["Sb", "2c", 0.5, 0, 0.5], ["O", "4h", 0.1935, 0, 0.5], ["O", "4i", 0, 0.3052, 0]], "relaxed_in": "r²SCAN", "starting_structure": "a calculated one from the Materials Project"}, "values": {"net_doping_per_cm3": [1e+18, 1e+19, 1e+20, 1e+21], "seebeck_coefficient_microvolt_per_K": {"300 K": [-319, -140, -37, null], "600 K": [-409, -218, -72, null], "900 K": [-462, -268, -104, null]}, "seebeck_coefficient_with_scattering_by_density_of_states_microvolt_per_K": {"300 K": [-270, -103, -20, null], "600 K": [-359, -173, -43, null], "900 K": [-411, -219, -65, null]}, "seebeck_coefficient_by_axis_microvolt_per_K": {"a": {"300 K": [-319, -140, -37, null], "600 K": [-409, -218, -73, null], "900 K": [-463, -269, -105, null]}, "b": {"300 K": [-318, -139, -36, null], "600 K": [-407, -216, -71, null], "900 K": [-460, -266, -102, null]}, "c": {"300 K": [-319, -140, -37, null], "600 K": [-409, -218, -73, null], "900 K": [-463, -269, -104, null]}}, "conductivity_over_relaxation_time_1e18_per_ohm_m_s": {"300 K": [0.11, 1.1, 9.8, null], "600 K": [0.11, 1.0, 9.7, null], "900 K": [0.1, 1.0, 9.5, null]}, "conductivity_over_relaxation_time_by_axis_1e18_per_ohm_m_s": {"a": {"300 K": [0.12, 1.1, 11, null], "600 K": [0.11, 1.1, 10, null], "900 K": [0.11, 1.1, 10, null]}, "b": {"300 K": [0.088, 0.86, 7.6, null], "600 K": [0.084, 0.83, 7.5, null], "900 K": [0.081, 0.8, 7.4, null]}, "c": {"300 K": [0.12, 1.2, 11, null], "600 K": [0.12, 1.2, 11, null], "900 K": [0.12, 1.2, 11, null]}}, "fermi_level_above_the_conduction_band_bottom_eV": {"300 K": [-0.03, 0.06, 0.29, null], "600 K": [-0.11, 0.02, 0.28, null], "900 K": [-0.22, -0.03, 0.27, null]}, "conductivity_mass_in_electron_masses": {"300 K": [0.26, 0.26, 0.29, null], "600 K": [0.27, 0.27, 0.29, null], "900 K": [0.27, 0.28, 0.3, null]}, "seebeck_mass_in_electron_masses": {"300 K": [0.25, 0.26, 0.27, null], "600 K": [0.26, 0.26, 0.27, null], "900 K": [0.26, 0.26, 0.27, null]}, "highest_power_factor_over_relaxation_time_1e10_W_per_m_K2_s": {"300 K": 2.1, "600 K": 5.9, "900 K": 11}, "doping_at_that_power_factor_per_cm3": {"300 K": 1e+19, "600 K": 3e+19, "900 K": 6e+19}, "seebeck_coefficient_at_that_power_factor_microvolt_per_K": {"300 K": -130, "600 K": -132, "900 K": -136}, "gap_of_these_bands_eV": 3.05}, "ground_state": {"method": "r²SCAN", "program": "dft", "energy_above_hull_meV_per_atom": 0, "magnetic_order": "none"}, "notes_on_the_results": {"notes": ["The bands are r²SCAN's, corrected by a fit to HSE06's own levels at 72 k-points. Near the edges the fit misses a point that is left out of it by about 2 meV, on average.", "The bands have a gap of 3.05 eV, against a gap of 1.94 eV in r²SCAN with spin–orbit coupling.", "Within 0.3 eV of their bottom, the conduction bands have minima at Γ (one valley).", "A null Seebeck coefficient at one doping is where the Fermi level would lie over 0.5 eV beyond the gap, which wasn't calculated."]}, "run_times": {"this_property": ["r²SCAN+SOC single point with band energies (6 atoms, 128 k-points, bands at 105 k-points): 6 s on 16 vCPUs (AMD EPYC).", "r²SCAN+SOC single point with band energies, 3 runs (6 atoms, 128 k-points): from 11 s (bands at 24 k-points) to 14 s (bands at 29 k-points) on 4 vCPUs (Intel Xeon), summing to 38 s.", "Gaussian-process model of a hybrid's correction to the bands, 3 runs: 1 s each on 4 vCPUs (AMD EPYC), summing to 3 s.", "HSE06+SOC single point with band energies, 2 runs (6 atoms, 90 k-points, light settings): 30 s (bands at 20 k-points) and 35 s (bands at 28 k-points) on 16 vCPUs.", "BoltzTraP2, band interpolation and Boltzmann transport (6 atoms, 5 bands, 165 irreducible k-points): 8 s on 4 vCPUs (AMD EPYC).", "BoltzTraP2, band interpolation and search for valleys (6 atoms, 5 bands, 165 irreducible k-points): 3 s on 4 vCPUs (AMD EPYC).", "Together these used 22 vCPU-minutes."]}}